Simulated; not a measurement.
{"formula": "SrSnO3", "space_group": "Pnma", "property": "point defect", "of": {"defect": "Sr on Sn's site"}, "method": {"name": "r²SCAN supercell at one k-point, searched from several starting structures in PBEsol, corrected for its size, and set against HSE06's band edges", "program": "VASP 6.6.1, with our DFT code for the band edges and the permittivity, and pydefect 0.10.1 for the correction", "known_error": "This sort of defect wasn't checked systematically, but donors' levels deeper than 0.1 eV were 0.4 eV from measured ones on average, and anion vacancies' 0.6 eV, and localised holes were up to 0.8 eV too deep; formation energies were 0.5 eV off for Schottky and Frenkel pairs, nearly all in halides, and a like calculation of neutral oxygen vacancies was 0.8 eV off."}, "notes": ["Charges from +4 to −2 were calculated, in a supercell of 80 atoms whose images lie 11.4 Å apart. There, at one mean-value k-point, away from Γ, VASP relaxed 26 defect structures with PBEsol, and then, with r²SCAN, the best at each charge that the defect held. A relaxation stops, often at its first step in the second functional, once it is predicted to gain under 4 meV more in the first or 8 meV in the second, and that gain is counted. One that runs out of steps may have up to 50 meV left. The size correction (after Kumagai and Oba) uses a static permittivity of 14.5 to 17.0 by axis.", "O₂ is taken as no richer than at 1000 K and 1 bar, and all else is at 0 K.", "This Sr has no valence electron left to give once the defect's charge is −2, so at 0 the further holes are on the host's atoms, some of which may have formed a new bond. Only the nearest neighbours are listed, so longer bonds may be left out. HSE06 often makes so wide a gap too narrow, by a few tenths of an eV or, in the widest, by over 2 eV, so levels may lie further from one edge or both than is given, and one just inside the true gap may be missed. The edges' error also passes into the formation energies of charged states, and of those with a shallow or localised carrier.", "The remaining notes are on the crystal's structure and ground state.", "The gap in r²SCAN is typically 20 to 30% too narrow, by our tests."], "caution": "Some of these results are doubtful; see the notes after them.", "structure": {"cell": {"a": 5.73, "b": 8.087, "c": 5.721}, "sites": [["Sr", "4c", 0.0268, 0.25, 0.4944], ["Sn", "4a", 0, 0, 0], ["O", "4c", 0.4865, 0.25, 0.5673], ["O", "8d", 0.2178, 0.5354, 0.7174]], "relaxed_in": "r²SCAN", "starting_structure": "a measured one from the Crystallography Open Database"}, "values": {"host_band_gap_eV": 3.53, "stable_charges": [0, -1, -2], "further_charges_may_be_stable": true, "transition_levels": [{"charges": "0/-1", "above_valence_band_eV": null, "below_conduction_band_eV": null}, {"charges": "-1/-2", "above_valence_band_eV": 1.55, "below_conduction_band_eV": 1.98, "kind": "hole localised at the defect"}], "formation_energy_with_fermi_level_at_valence_band_top_eV": {"0": 5.38, "-1": 5.55, "-2": 7.1}, "formation_energy_with_fermi_level_in_mid_gap_eV": 3.57, "growth_for_these_energies": {"favours_the_defect": "most", "chemical_potentials_from_elements_at_0_K_eV": {"Sr": -4.99, "Sn": -4.12}, "in_equilibrium_with": ["O₂ gas at 1000 K and 1 bar", "solid Sr₂SnO₄ from the Materials Project"]}, "opposite_growth": {"chemical_potentials_from_elements_at_0_K_eV": {"Sr": -4.0, "Sn": 0.0}, "in_equilibrium_with": ["elemental Sn", "solid SnO₂ from the Materials Project"], "adds_to_formation_energy_eV": 3.13}, "unpaired_electrons": {"0": 0, "-1": 1, "-2": 0}, "capture_of_a_carrier": {"charge_before": -1, "captures": "electron", "zero_phonon_line_eV": 1.98, "relaxation_energy_eV": 1.36, "mean_phonon_energy_meV": 52, "huang_rhys_factor": 26.3, "classical_barrier_to_nonradiative_capture_eV": 0.07, "emission_peak_if_radiative_eV": null, "emission_width_at_300_K_eV": null}}, "ground_state": {"method": "r²SCAN", "program": "our DFT code", "energy_above_hull_meV_per_atom": 0, "magnetic_order": "none"}, "notes_on_the_results": {"notes": ["Aligned by the mean electrostatic potential, HSE06's valence-band top lies 0.82 eV below r²SCAN's, and its conduction-band bottom 0.07 eV above r²SCAN's, whose gap is 2.65 eV with the supercell's settings. These values leave out spin–orbit coupling, which hardly changes the ground state's gap. Unless it is said below, a deep level stays put while those edges move, so its depth changes by that edge's shift.", "The level (0/−1) isn't settled, since if the localised hole comes out too deep, it comes out too near the valence band. The crossing (0/−2) doesn't depend on that, and lies 0.86 eV above the valence-band top. At the level (−1/−2) the hole is localised on a pair of O that were 2.80 Å apart. Its energy is taken from the orbital that it empties, in the distorted cell with that orbital filled, since r²SCAN would spread it out, and moves with the valence-band top from r²SCAN to HSE06.", "At a charge of −2, it has 6 O at 2.30 Å, where Sn had 6 O at 2.06 Å. At a charge of 0, it has 6 O at 2.21 to 2.35 Å, where Sn had 6 O at 2.06 Å, and one O atom has moved 1.4 Å off its site. At a charge of −1 the defect has the localised hole. It is shared by two O, which close from 2.80 to 2.35 Å and hold 52% and 35% of its orbital.", "At a charge of −1 the defect can capture an electron from the conduction-band bottom, which frees 1.98 eV. The atoms then move, by 4.1 amu^½ Å in mass-weighted distance, and give 1.36 eV to phonons, so the emission peaks at 0.62 eV. Of that relaxation, 0.33 eV is the correction for the cell's size, mostly for the ions' polarisation beyond it. The motion and its forces are only those within the cell. By the forces that set off that motion, the phonons' mean energy is 52 meV, and so the Huang–Rhys factor is 26. That makes the band 0.62 eV wide at half its height in the cold, and 0.71 eV at 300 K. The two states' parabolas cross 0.07 eV up, which is the classical barrier to capture without light. Any error in HSE06's gap passes into these energies. Stiff modes rule the phonons' mean energy, so the Huang–Rhys factor is a lower bound. By these energies so much of what the capture frees goes to phonons that it would hardly give light, so its peak and width are only for information. In our tests in GaN, this method's emission peaks were 0.15 to 0.9 eV too low.", "At a charge of +1, r²SCAN's own state would be stable. It is left out, since this method can't put a further hole's energy on the same footing as the trapped first one's, so the defect may well turn positive.", "These further numbers aren't settled. States at a charge of +3 and +1 aren't counted, since this method can't put a further, loosely held hole on the same footing as the trapped first one. If they are counted, then by r²SCAN's own states, at +3, +2, +1, 0, −1 and −2, without the trapped one, (+3/+1) lies 0.70 eV above the valence-band top, and (+1/−1) lies 0.80 eV above the valence-band top.", "By this method a hole also traps itself in the perfect crystal, by 0.37 eV, so no more than the rest of its depth binds it to the defect.", "These numbers aren't settled, and are only for information. Counted from the valence-band top, the runs put the level (0/−1) at 0.17 eV."]}, "run_times": {"this_property": ["Our DFT code, r²SCAN single point (20 atoms, 36 k-points): 25 s on 4 vCPUs (Intel Xeon Platinum 8259CL).", "Our DFT code, HSE06 single point (20 atoms, 32 k-points): 49 s on 16 vCPUs (AMD EPYC).", "Our DFT code, r²SCAN single point with band energies (20 atoms, 64 k-points, bands at 4 k-points): 11 s on 16 vCPUs (AMD EPYC).", "Our DFT code, r²SCAN DFPT Γ-point phonons, permittivity and Born charges with their ground state (20 atoms, 72 k-points, further k-points of its own for the field's response): 73 s on 16 vCPUs (Intel Xeon).", "pydefect, finite-size charge corrections, 30 runs: 2 to 7 s each on 4 vCPUs, summing to 76 s.", "Its runs, timed or not, include those on the perfect crystal, and any on an element, but not those behind its hull of competing phases."]}}